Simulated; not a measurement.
{"formula": "ZrCo6Ga5", "space_group": "Cmmm", "property": "electric field gradients and quadrupole couplings", "method": {"name": "r²SCAN", "program": "dft", "known_error": "In our tests on 74 crystals, none a known magnet or with a U, 83 quadrupole couplings lay typically 10% from the measured ones, but small ones can be far off, and in four salts with nearly degenerate d orbitals Fe's Mössbauer splittings were mostly 1.6 to 3 times too large."}, "notes": ["The gradients are for atoms at rest. Vzz is the tensor's principal value of largest size. A coupling is the size of eQVzz/h, for the isotope's tabulated quadrupole moment Q (Stone, IAEA, INDC(NDS)-0833, 2021). A site's number counts its element's sites in the structure's order.", "The gradients are those of the magnetic state, whose order, uneven filling of the orbitals or slight distortion can give a site a gradient or an asymmetry that the structure's symmetry forbids. Where it makes a site's atoms differ, the largest is given. An NQR line leaves out the hyperfine field of that order, which would split it.", "The remaining notes are on the crystal's structure and ground state.", "r²SCAN puts the magnetic metals Cr, Fe and Co too low in energy beside many of their compounds, so one that has been made can seem unstable, most of all where that element is among its competing phases.", "r²SCAN can give a metal moments that are too large, or that the real one lacks, and can choose the wrong order."], "caution": "Some of these results are doubtful; see the notes after them.", "values": {"sites": {"Zr": {"Vzz_1e21_V_per_m2": 0.5, "asymmetry": 0.33, "isotope": "91Zr", "quadrupole_coupling_size_MHz": 2.13, "highest_NQR_line_MHz": 0.626}, "Co1": {"Vzz_1e21_V_per_m2": -2.22, "asymmetry": 0.86, "isotope": "59Co", "quadrupole_coupling_size_MHz": 22.6, "highest_NQR_line_MHz": 4.45}, "Co2": {"Vzz_1e21_V_per_m2": 1.4, "asymmetry": 0.37, "isotope": "59Co", "quadrupole_coupling_size_MHz": 14.3, "highest_NQR_line_MHz": 3.01}, "Ga1": {"Vzz_1e21_V_per_m2": -5.48, "asymmetry": 0.52, "Vzz_axis": "along c", "isotope": "69Ga", "quadrupole_coupling_size_MHz": 22.6, "highest_NQR_line_MHz": 11.8}, "Ga2": {"Vzz_1e21_V_per_m2": 3.07, "asymmetry": 0.19, "Vzz_axis": "along c", "isotope": "69Ga", "quadrupole_coupling_size_MHz": 12.7, "highest_NQR_line_MHz": 6.38}, "Ga3": {"Vzz_1e21_V_per_m2": -1.41, "asymmetry": 0.66, "Vzz_axis": "along b", "isotope": "69Ga", "quadrupole_coupling_size_MHz": 5.82, "highest_NQR_line_MHz": 3.12}}}, "structure": {"cell": {"a": 4.163, "b": 12.505, "c": 5.737}, "sites": [["Zr", "2a", 0, 0, 0], ["Co", "4l", 0, 0.5, 0.2665], ["Co", "8n", 0, 0.1711, 0.2571], ["Ga", "2d", 0, 0, 0.5], ["Ga", "4i", 0, 0.334, 0], ["Ga", "4j", 0, 0.3344, 0.5]], "relaxed_in": "r²SCAN", "starting_structure": "a calculated one from the Alexandria database"}, "ground_state": {"method": "r²SCAN", "program": "dft", "energy_above_hull_meV_per_atom": 37, "magnetic_order": "antiferromagnetic"}, "notes_on_the_results": {"notes": ["By Löwdin's projections, Ga1's p orbital along the axis of Vzz holds 0.96 electrons, and the two across it 0.81 each on average; Ga2's p orbital along the axis of Vzz holds 0.78 electrons, and the two across it 0.87 each on average; Ga3's p orbital along the axis of Vzz holds 0.84 electrons, and the two across it 0.81 each on average. These counts move charge from anions to cations, so they compare only between sites with like neighbours, and to about 0.03 electron. In our tests an imbalance of under 0.2 electron followed the gradient poorly.", "At Zr, Co1 and Co2, a coarser mesh of k-points may change the gradient by up to a quarter, or by 0.04 × 10²¹ V/m² where it is small.", "Where the asymmetry is near 1, Vzz's sign and axis say little."]}, "run_times": {"this_property": ["r²SCAN single point with electric field gradients, 2 runs (12 atoms, spin-polarised): 70 s (576 k-points) and 2.9 min (1,200 k-points) on 16 vCPUs (AMD EPYC).", "r²SCAN single point (12 atoms, 576 k-points, spin-polarised): 82 s on 16 vCPUs (AMD EPYC).", "Together these used 87 vCPU-minutes."]}}